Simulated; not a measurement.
{"formula": "Ag8ZnAl4", "space_group": "C2/m", "property": "orbital make-up of the electronic states", "method": {"name": "r²SCAN, with Löwdin's projections of the states", "program": "our DFT code", "known_error": "In our tests on 61 crystals, our DFT code and VASP agreed within 0.05 eV on a centre and 1 point on a share nine times in ten, but another choice of orbitals often changes a share by 10 to 60% of itself, and typically moves a centre by 0.1 eV, or by 0.3 for an early metal's d and 0.7 for a metal's p."}, "notes": ["Our DFT code projects the states on free atoms' orbitals, made orthogonal by Löwdin's method, and our own script averages over energy, so counts and shares are approximate.", "A shell's centre is the mean energy of the middle 80% of its filled states, over all its element's atoms, and its marks are the means around their 10% and 90% points. Its count includes its share of the bonds, so a formally empty shell has one too.", "In our tests against measurement (in arXiv:1505.05245 and arXiv:2007.11150), r²SCAN put the d states of Zn and Cd 1.6 to 3.2 eV too high.", "Energies are from the Fermi level, and states are counted down to −12 eV, or −17 for Zn 3d and Al 3p. A shell may have gaps between its marks, so its centre is a mean and needn't be a level. Weight in a distant band can pull a mark far out, and the centre too.", "Densities of states are of both spins, and are converged to about 5%, except beside narrow peaks and in dips. Those at the Fermi level are averaged over about 0.1 eV, so beside a steep edge they take in its tail.", "The rest of the states lies in shells that aren't named, such as most elements' outer s, or in no orbital, as between the atoms. Most metals' empty p shells aren't projected on, so their neighbours' counts and shares take in part of that weight."], "structure": {"cell": {"a": 9.034, "b": 3.993, "c": 11.753, "beta": 93.45}, "sites": [["Ag", "4i", 0.0659, 0, 0.7742], ["Ag", "4i", 0.2411, 0, 0.3119], ["Ag", "4i", 0.3113, 0, 0.0738], ["Ag", "4i", 0.4502, 0, 0.6109], ["Zn", "2a", 0, 0, 0], ["Al", "4i", 0.1497, 0, 0.542], ["Al", "4i", 0.3794, 0, 0.8445]], "relaxed_in": "r²SCAN", "starting_structure": "a calculated one from the Alexandria database"}, "values": {"filled_shells": {"Ag 4d": {"electrons_per_atom": 9.8, "centre_eV": -5.62, "lower_mark_eV": -6.9, "upper_mark_eV": -4.3}, "Zn 3d": {"electrons_per_atom": 10.0, "centre_eV": -7.95, "lower_mark_eV": -8.2, "upper_mark_eV": -7.2}, "Al 3p": {"electrons_per_atom": 2.7, "centre_eV": -3.76, "lower_mark_eV": -7.5, "upper_mark_eV": -0.6}}, "states_at_the_fermi_level_per_eV_per_atom": 0.26, "mean_states_per_eV_per_atom_in_ranges_from_the_fermi_level": {"−1.5 to 0 eV": 0.27, "−0.3 to 0 eV": 0.24, "0 to 0.3 eV": 0.25, "0 to 1.5 eV": 0.28}, "shares_at_the_fermi_level_percent": {"Al 3p": 51, "Ag 4d": 12, "the rest": 37}, "states_at_the_fermi_level_per_eV_per_atom_of_its_element": {"Ag 4d": 0.05, "Zn 3d": 0.009, "Al 3p": 0.42}}, "ground_state": {"method": "r²SCAN", "program": "our DFT code", "energy_above_hull_meV_per_atom": 29, "magnetic_order": "none"}, "notes_on_the_results": {"notes": ["Within 1.5 eV of the Fermi level the density of states, per eV and atom and averaged over about 0.1 eV, is highest (0.33) at +1.30 eV. Within 1.5 eV of the Fermi level it is lowest (0.22) at +0.40 eV."]}, "run_times": {"this_property": ["Our DFT code, r²SCAN single point with density of states (13 atoms, 300 k-points, 1,944-point k-mesh for the density of states): 69 s on 16 vCPUs (AMD EPYC)."]}}